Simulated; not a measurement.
{"formula": "CeIrI", "space_group": "P-3m1", "property": "plasma frequency and Fermi velocity", "method": {"name": "r²SCAN+rVV10", "program": "The DFT code and BoltzTraP2 26.3.1", "known_error": "In our tests on 28 metals, its plasma frequencies missed the measured ones by 13% in the median and were mostly too high, most of all in the magnets Fe and FeSn, at 1.7 and 2.6 times the measured."}, "notes": ["BoltzTraP2 interpolated the bands from 423 irreducible k-points. The sums over the Fermi surface are at 300 K, without spin–orbit coupling. The plasma frequency is Drude's, unscreened. All electrons are taken to have one mean free path λ, which isn't calculated. Correlations that make electrons heavier are left out.", "These are the figures of the magnetic order that is given, and can change much with that order.", "Where Ce's 4f states lie at the Fermi level, their correlation can make the real velocity and plasma frequency far lower.", "The remaining notes are on the crystal's structure and ground state.", "r²SCAN leaves the 4f electron of trivalent Ce at the Fermi level, which can make an insulator a metal. A partly filled 4f shell has several states in r²SCAN, and a calculation can end in one that is up to 0.1 eV per atom above the lowest.", "Without a U, r²SCAN+rVV10 can turn an insulating oxide or halide with moments into a metal.", "r²SCAN+rVV10 can give a metal moments that are too large, or that the real one lacks, and can choose the wrong order."], "caution": "The crystal's structure or ground state is in some doubt; see the notes after the results.", "structure": {"cell": {"a": 4.338, "c": 11.415}, "sites": [["Ce", "2c", 0, 0, 0.1644], ["Ir", "2d", "1/3", "2/3", 0.0036], ["I", "2d", "1/3", "2/3", 0.6479]], "relaxed_in": "r²SCAN+rVV10", "starting_structure": "a calculated one, made by putting other elements into a structure from the Materials Project or the Crystallography Open Database and relaxing it with the learned potential PET-OMat"}, "values": {"plasma_frequency_eV": 0.74, "rms_fermi_velocity_1e5_m_per_s": 1.46, "resistivity_times_mean_free_path_1e-16_ohm_m2": 152, "lowest_plasma_frequency_eV": 0.26, "highest_plasma_frequency_eV": 0.88, "resistivity_times_mean_free_path_along_best_axis_1e-16_ohm_m2": 106, "resistivity_times_mean_free_path_along_worst_axis_1e-16_ohm_m2": null}, "ground_state": {"method": "r²SCAN+rVV10", "program": "dft", "energy_above_hull_meV_per_atom": 18, "magnetic_order": "antiferromagnetic", "kind_of_order_is_decided_in_this_method": false}, "notes_on_the_results": {"notes": ["The plasma frequency is 0.88 eV in the ab plane and 0.26 along c, with a root mean square of 0.74. On their own k-mesh, these sums have 0.30 states per eV and atom at the Fermi level.", "The resistivity times λ is 106 × 10⁻¹⁶ Ω m² in the ab plane and 1200 along c, with a harmonic mean of 152. A product of over 999 isn't given as a value, since it is only rough, and the k-mesh's noise can make it far too low.", "The remaining notes are on the crystal's structure and ground state.", "The magnetic order is undecided, since the states that were compared may fill their orbitals differently.", "Spin–orbit coupling takes the ground state's density of states at the Fermi level from 0.38 to 0.59 per eV per atom. So large a change may come from a sharp peak, and is then unreliable."]}, "run_times": {"this_property": ["r²SCAN+rVV10 single point with band energies, 7 runs (12 atoms, 288 k-points, spin-polarised): from 99 s (bands at 32 k-points) to 5.2 min (bands at 320 k-points) on 16 vCPUs (Intel Xeon), summing to 23 min.", "BoltzTraP2, band interpolation and Boltzmann transport, 4 runs (12 atoms, 12 bands): from 3 s (61 irreducible k-points) to 6 s (423 irreducible k-points) on 4 vCPUs (AMD EPYC), summing to 16 s.", "Together these used 6.3 vCPU-hours."]}}